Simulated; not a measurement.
{"formula": "KNaNpSe3", "space_group": "P2_1/m", "property": "effective masses", "method": {"name": "r²SCAN+rVV10 without spin–orbit coupling or phonons, as the bare bands' conductivity masses, averaged over each edge's carriers at 300 K", "program": "The DFT code and BoltzTraP2 26.3.1", "known_error": "We have no test on magnets or on bands as narrow as its electrons', whose masses depend strongly on the functional, and whose real carriers often hop as small polarons."}, "notes": ["A carrier's mass is the harmonic mean over directions.", "The distance to the next band is the least at one k-point, among the states within 0.1 eV of the edge.", "The masses are averaged over magnetic domains.", "The moments are held in their order, which a real crystal may have lost at 300 K. Another order, even of nearly the same energy, can halve or double a heavy mass.", "In reality an actinide's 5f bands are much changed by spin–orbit coupling and by correlation, which are left out, so the figures for any edge that is made of them are only a rough guide.", "The remaining notes are on the crystal's structure and ground state.", "A partly filled 5f shell has several states in r²SCAN, and a calculation can end in one that is up to 0.1 eV per atom above the lowest, with another gap and another ranking of the magnetic orders.", "The ground state's moments on neptunium are the spins alone, without the orbital moments that spin–orbit coupling brings. The real moments on neptunium, and their order, may be quite different, or they may vanish.", "r²SCAN puts the filled 5f levels of neptunium too high and the empty ones too low, so the real gap may be much wider than r²SCAN's.", "r²SCAN+rVV10 can choose the wrong magnetic order, or give one to a crystal that really has none."], "caution": "Some of these results are doubtful; see the notes after them.", "structure": {"cell": {"a": 7.837, "b": 4.246, "c": 10.139, "beta": 92.92}, "sites": [["K", "2e", 0.0781, 0.25, 0.1656], ["Na", "2e", 0.7616, 0.25, 0.5061], ["Np", "2e", 0.4152, 0.25, 0.8163], ["Se", "2e", 0.1206, 0.25, 0.6675], ["Se", "2e", 0.4387, 0.25, 0.3249], ["Se", "2e", 0.7015, 0.25, 0.0121]], "relaxed_in": "r²SCAN+rVV10", "starting_structure": "a calculated one from the Alexandria database"}, "values": {"electron_mass_mₑ": 30, "electron_masses_by_direction_mₑ": {"at 7° from [101]": 19, "at 8° from [10−1]": 39, "along b": 48}, "electron_density_of_states_mass_mₑ": 9.8, "effective_density_of_conduction_states_at_300_K_per_cm3": 7.7e+20, "distance_to_the_next_conduction_band_of_its_spin_eV": 0.07, "hole_mass_mₑ": 2.1, "hole_masses_by_direction_mₑ": {"along b": 0.85, "at 10° from [101]": 5.1, "at 25° from [10−1]": 15}, "hole_density_of_states_mass_mₑ": 2.8, "effective_density_of_valence_states_at_300_K_per_cm3": 1.2e+20, "distance_to_the_next_valence_band_of_its_spin_eV": 0.03}, "ground_state": {"method": "r²SCAN+rVV10", "program": "dft", "energy_above_hull_meV_per_atom": 39, "magnetic_order": "antiferromagnetic"}, "notes_on_the_results": {"notes": ["The gap of these bands, 0.87 eV, is well under HSE06's, 1.79, so their edges may be other states than the real ones, or have other shapes.", "The magnetic cell is twice as large as the crystal's primitive cell. That folds the bands, so the next band can be the same one, brought from another wavevector."]}, "run_times": {"this_property": ["r²SCAN+rVV10 single point with band energies, 5 runs (24 atoms, 80 k-points, spin-polarised): from 14 min (bands at 241 k-points) to 82 min (bands at 42 k-points) on 16 vCPUs, summing to 3.3 h.", "BoltzTraP2, band interpolation and Boltzmann transport (24 atoms, 26 bands, 505 irreducible k-points): 9 s on 4 vCPUs (Intel Xeon).", "Together these used 53 vCPU-hours."]}}